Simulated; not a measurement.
{"formula": "RbTl2AsBr6", "space_group": "R-3", "property": "spin–orbit splittings at the band edges", "method": {"name": "r²SCAN with spin–orbit coupling", "program": "dft", "known_error": "In our tests on 11 semiconductors with no atom heavier than tellurium, r²SCAN's split-off energies were typically 5% under the measured ones (in Carrier and Wei, arXiv:cond-mat/0403409), while its gaps are usually too narrow, and its spin splittings have had only one test against measurement (Sakano et al., arXiv:1205.3005)."}, "notes": ["The bands, and so the gap, were made self-consistent with spin–orbit coupling, with no atom moved.", "The crystal has an inversion, which with time reversal keeps every level twofold, so no band's spins are split.", "Coordinates of k are in the reciprocal axes of the conventional cell.", "The remaining notes are on the crystal's structure and ground state.", "Without spin–orbit coupling, the gap in r²SCAN+rVV10 of a halide of Tl or Pb is typically about 10% too narrow.", "With spin–orbit coupling a gap in r²SCAN+rVV10 is usually too narrow, so it needn't be nearer the real one than the gap without."], "values": {"r²SCAN_gap_without_the_coupling_eV": 3.17, "r²SCAN_gap_with_the_coupling_eV": 3.05, "valence_top_at": "zone-boundary point k = (0, 0, 1.5)", "conduction_bottom_at": "zone-boundary point k = (0.5, 0, 0.5)", "valence_spin_splitting_meV": 0, "valence_spin_splitting_coefficient_α_eV_Å": 0, "conduction_spin_splitting_meV": 0, "conduction_spin_splitting_coefficient_α_eV_Å": 0}, "structure": {"cell": {"a": 8.417, "c": 17.457}, "sites": [["Rb", "3a", 0, 0, 0], ["Tl", "6c", 0, 0, 0.2692], ["As", "3b", 0, 0, 0.5], ["Br", "18f", 0.03, 0.2712, 0.5874]], "relaxed_in": "r²SCAN+rVV10", "starting_structure": "a calculated one from the Alexandria database"}, "ground_state": {"method": "r²SCAN+rVV10", "program": "dft", "energy_above_hull_meV_per_atom": 69, "magnetic_order": "none"}, "notes_on_the_results": {"notes": ["Without the coupling, neither edge is a threefold level that lies clear of the other bands, so no split-off energy is given.", "The remaining notes are on the crystal's structure and ground state.", "The crystal's relaxation began in space group R3 with 10 atoms in the primitive cell, and ended within 0.03 Å of the higher symmetry of space group R-3."]}, "run_times": {"this_property": ["r²SCAN single point, 2 runs (10 atoms): 8 s (3×3×3 k-mesh) and 16 s (5×5×5 k-mesh) on 4 vCPUs (Intel Xeon).", "r²SCAN single point with band energies, 2 runs (10 atoms, 3×3×3 k-mesh): 21 s (bands at 26 k-points) and 27 s (bands at 48 k-points) on 4 vCPUs (Intel Xeon).", "r²SCAN+SOC single point with band energies (10 atoms, 3×3×3 k-mesh, with a search for the band edges over many further k-points): 8 s on 16 vCPUs (Intel Xeon).", "Together these used 6.9 vCPU-minutes."]}}